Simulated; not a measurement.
{"formula": "K7N12Cl", "space_group": "R-3", "property": "Bader charges", "method": {"name": "r²SCAN, with Bader's analysis of the density", "program": "our DFT code", "known_error": "In our tests on over 100 crystals, our DFT code's and VASP's mean charges of an element differed by 0.01 e in the median, and by about 0.3 e at most, in perchlorates, where our DFT code's match a calculation with all the electrons."}, "notes": ["A Bader charge is not an oxidation state: in a salt it's usually smaller, and in an alloy it also counts how the atoms share the space.", "Our own script averages the atoms' charges, and gives any maximum of the density on a bond between two like atoms of a non-metal or metalloid to those atoms.", "Electrons between the atoms, as in an electride, count as an atom's unless the density has a maximum there.", "The remaining notes are on the crystal's structure and ground state.", "r²SCAN can give a metal moments that are too large, or that the real one lacks, and can choose the wrong order."], "caution": "The crystal's structure or ground state is in some doubt; see the notes after the results.", "values": {"mean_charges_e": {"K": 0.84, "N": -0.42, "Cl": -0.85}, "mean_basin_volumes_Å3": {"K": 20.9, "N": 19.8, "Cl": 36.2}}, "structure": {"cell": {"a": 11.463, "c": 11.065}, "sites": [["K", "3a", 0, 0, 0], ["K", "18f", 0.0631, 0.2466, 0.6487], ["N", "18f", 0.0103, 0.2379, 0.1381], ["N", "18f", 0.0806, 0.2253, 0.207], ["Cl", "3b", 0, 0, 0.5]], "relaxed_in": "r²SCAN", "starting_structure": "a calculated one from the Alexandria database"}, "ground_state": {"method": "r²SCAN", "program": "our DFT code", "energy_above_hull_meV_per_atom": 44, "magnetic_order": "ferromagnetic", "kind_of_order_is_decided_in_this_method": false}, "notes_on_the_results": {"notes": ["The remaining notes are on the crystal's structure and ground state.", "The magnetic order is undecided, since the lowest states are too close to rank with confidence."]}, "run_times": {"this_property": ["Our DFT code, r²SCAN single point with Bader charges (20 atoms, 250 k-points, spin-polarised): 56 s on 16 vCPUs (Intel Xeon)."]}}